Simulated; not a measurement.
{"formula": "Ta4ZnC2As", "space_group": "P-6m2", "property": "Bader charges", "method": {"name": "r²SCAN, with Bader's analysis of the density", "program": "our DFT code", "known_error": "In our tests on over 100 crystals, our DFT code's and VASP's mean charges of an element differed by 0.01 e in the median, and by about 0.3 e at most, in perchlorates, where our DFT code's match a calculation with all the electrons."}, "notes": ["Sites are numbered by element in the order of the structure's list, and are given only where an element's atoms differ by 0.05 e or more.", "A Bader charge is not an oxidation state: in a salt it's usually smaller, and in an alloy it also counts how the atoms share the space.", "Our own script averages the atoms' charges, and gives any maximum of the density on a bond between two like atoms of a non-metal or metalloid to those atoms.", "Electrons between the atoms, as in an electride, count as an atom's unless the density has a maximum there.", "The values leave out spin–orbit coupling."], "structure": {"cell": {"a": 3.227, "c": 12.61}, "sites": [["Ta", "2g", 0, 0, 0.3532], ["Ta", "2h", "1/3", "2/3", 0.1686], ["Zn", "1a", 0, 0, 0], ["C", "2i", "2/3", "1/3", 0.2578], ["As", "1d", "1/3", "2/3", 0.5]], "relaxed_in": "r²SCAN", "starting_structure": "a calculated one from the Open Quantum Materials Database"}, "values": {"mean_charges_e": {"Ta": 1.48, "Zn": -0.67, "C": -2.04, "As": -1.2}, "charges_of_unlike_sites_e": {"Ta1": 1.58, "Ta2": 1.39}, "mean_basin_volumes_Å3": {"Ta": 13.3, "Zn": 18.7, "C": 11.5, "As": 18.9}}, "ground_state": {"method": "r²SCAN", "program": "our DFT code", "energy_above_hull_meV_per_atom": 74, "magnetic_order": "none"}, "run_times": {"this_property": ["Our DFT code, r²SCAN single point with Bader charges (8 atoms, 900 k-points): 38 s on 4 vCPUs (AMD EPYC)."]}}